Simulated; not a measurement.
{"formula": "MgCd4O5", "space_group": "I-4", "property": "phonon spectrum", "method": {"name": "harmonic phonons by finite displacements in r²SCAN", "program": "The DFT code for the forces and phonopy 4.13 for the dynamical matrices, with our own scripts for the force constants, their interpolation and the sums", "known_error": "In our tests of r²SCAN on insulators without moments, the highest optical frequency at Γ, without any longitudinal shift, was typically 1.3% from the measured one (91 crystals) and the entropy at 298 K 1.2% (62), with nine in ten within about 6 and 4%, but one soft polar mode was 30% too low. Those tests had phonopy's usual interpolation, and not this one, which hasn't been tested against measurement. It's least sure for the softest sound waves, which it can make too stiff or too soft, and so for the displacements, above all in layers, chains or molecules."}, "notes": ["The force constants are from frozen waves at 4 distinct wavevectors, on a superlattice that is at least 9 Å across.", "The LO–TO splitting is from Born charges and ε∞ found by perturbation theory with r²SCAN.", "The optical frequencies at Γ are without the shift of the longitudinal modes.", "On a superlattice under 10 Å across the displacements may be off by 5% or more, since it has few of the long waves on which they rest.", "The sums over the modes are given whether or not the crystal survives to each temperature, and leave out anharmonicity and thermal expansion.", "An instability between the calculated wavevectors could be missed, as could a weak one to a uniform strain.", "The Debye temperature is that of a Debye spectrum with the same mean frequency, and can lie far from the usual one, which rests on the sound waves.", "Wavevectors q are in the reciprocal axes of the conventional cell. After ≡ comes the shortest equivalent one.", "The remaining notes are on the crystal's structure and ground state.", "Another structure of this formula, one from Alexandria in space group I4/m, lies 56 meV per atom below the crystal.", "The gap of an oxide of Zn, Cd, In or tetravalent Sn in r²SCAN is often half the real one."], "values": {"has_imaginary_modes": false, "highest_frequency_cm-1": 556, "optical_frequencies_at_gamma_cm-1": [80, 86, 89, 89, 102, 120, 120, 134, 166, 256, 262, 262, 368, 368, 372, 377, 411, 411, 414, 431, 454, 457, 457, 505, 514, 514, 518], "highest_longitudinal_frequency_at_gamma_cm-1": 554, "frequencies_at_zone_boundary_cm-1": {"q = (1/2, 1/2, 0)": [46, 50, 66, 68, 76, 82, 92, 96, 114, 129, 133, 158, 254, 268, 276, 352, 372, 387, 396, 401, 411, 431, 439, 453, 463, 473, 509, 511, 525, 556], "q = (1/2, 0, 1/2)": [48, 51, 58, 62, 71, 82, 85, 96, 115, 126, 148, 165, 261, 270, 277, 359, 366, 374, 383, 390, 404, 422, 442, 457, 463, 471, 511, 519, 525, 539], "q = (0, 0, 1) ≡ (1, 0, 0)": [61, 68, 68, 71, 76, 78, 78, 104, 104, 118, 150, 156, 260, 260, 278, 361, 385, 385, 395, 396, 400, 400, 450, 456, 456, 477, 519, 521, 539, 539]}, "dispersion_cm-1": {"(ζ, 0, 0)": {"ζ = 0": [0, 0, 0, 80, 86, 89, 90, 102, 120, 121, 133, 166, 256, 262, 274, 368, 373, 377, 405, 411, 414, 431, 446, 454, 457, 462, 505, 514, 518, 553], "ζ = 1/2*": [39, 46, 58, 77, 79, 82, 92, 97, 112, 125, 128, 163, 261, 268, 269, 361, 376, 387, 397, 402, 405, 419, 443, 459, 462, 468, 511, 515, 530, 548], "ζ = 1": [61, 68, 68, 71, 76, 78, 78, 104, 104, 118, 150, 156, 260, 260, 278, 361, 385, 385, 395, 396, 400, 400, 450, 456, 456, 477, 519, 521, 539, 539]}, "(ζ, ζ, 0)": {"ζ = 0": [0, 0, 0, 80, 86, 89, 90, 102, 120, 121, 133, 166, 256, 262, 274, 368, 373, 377, 405, 411, 414, 431, 446, 454, 457, 462, 505, 514, 518, 553], "ζ = 1/4*": [24, 39, 65, 69, 77, 84, 89, 99, 116, 123, 133, 165, 260, 266, 270, 359, 373, 383, 401, 404, 413, 430, 443, 453, 460, 468, 507, 513, 521, 554], "ζ = 1/2": [46, 50, 66, 68, 76, 82, 92, 96, 114, 129, 133, 158, 254, 268, 276, 352, 372, 387, 396, 401, 411, 431, 439, 453, 463, 473, 509, 511, 525, 556]}, "(0, 0, ζ)": {"ζ = 0": [0, 0, 0, 80, 86, 89, 89, 102, 120, 120, 134, 166, 262, 262, 267, 368, 368, 377, 411, 411, 411, 431, 438, 457, 457, 472, 505, 514, 514, 554], "ζ = 1/2*": [55, 55, 59, 69, 69, 76, 87, 98, 115, 115, 141, 167, 271, 271, 271, 366, 366, 374, 395, 397, 397, 401, 442, 461, 461, 474, 512, 521, 521, 540], "ζ = 1": [61, 68, 68, 71, 76, 78, 78, 104, 104, 118, 150, 156, 260, 260, 278, 361, 385, 385, 395, 396, 400, 400, 450, 456, 456, 477, 519, 521, 539, 539]}}, "density_of_states": {"bin_width_cm-1": 40, "percent_of_modes": [2, 16, 13, 6, 3, 0, 10, 0, 1, 15, 7, 13, 6, 7]}, "mean_frequency_cm-1": 285, "mean_frequency_by_element_cm-1": {"Mg": 348, "Cd": 119, "O": 406}, "debye_temperature_of_the_mean_frequency_K": 547, "widest_gap_cm-1": 86, "branch_groups": [{"branches": 12, "range_cm-1": [0, 168], "kinetic_energy_percent": {"Cd": 89}}, {"branches": 3, "range_cm-1": [254, 278], "kinetic_energy_percent": {"Mg": 50, "O": 30, "Cd": 19}}, {"branches": 7, "range_cm-1": [352, 431], "kinetic_energy_percent": {"O": 91}}, {"branches": 4, "range_cm-1": [438, 477], "kinetic_energy_percent": {"O": 93}}, {"branches": 4, "range_cm-1": [505, 556], "kinetic_energy_percent": {"O": 75, "Mg": 24}}], "zero_point_energy_meV_per_atom": 53.1, "vibrational_free_energy_meV_per_atom": {"50 K": 52, "100 K": 49, "200 K": 34, "298 K": 11, "600 K": -98, "1000 K": -299}, "vibrational_entropy_J_per_K_mol_atoms": {"50 K": 3.7, "100 K": 9.3, "200 K": 18.7, "298 K": 26.3, "600 K": 42.0, "1000 K": 54.3}, "isochoric_heat_capacity_J_per_K_mol_atoms": {"50 K": 5.9, "100 K": 10.3, "200 K": 17.2, "298 K": 20.6, "600 K": 23.7, "1000 K": 24.5}, "isochoric_specific_heat_at_298_K_J_per_g_K": 0.372, "mean_on_site_force_constant_N_per_m": {"Mg": 202, "Cd": 146, "O": 166}, "rms_displacement_along_one_axis_at_298_K_Å": {"Mg": 0.095, "Cd": 0.111, "O": 0.106}, "rms_displacement_along_one_axis_at_0_K_Å": {"Mg": 0.052, "Cd": 0.042, "O": 0.058}, "rms_displacement_by_axis_at_298_K_Å": {"Mg": {"c": 0.094, "perpendicular to c": 0.095}, "Cd": {"c": 0.11, "perpendicular to c": 0.111}, "O": {"c": 0.105, "perpendicular to c": 0.106}}}, "structure": {"cell": {"a": 7.83, "c": 4.981}, "sites": [["Mg", "2a", 0, 0, 0], ["Cd", "8g", 0.1029, 0.2948, 0.5019], ["O", "2c", 0, 0.5, 0.25], ["O", "8g", 0.0898, 0.8146, 0.7725]], "relaxed_in": "r²SCAN", "starting_structure": "a calculated one, made by putting other elements into a structure from the Materials Project or the Crystallography Open Database and relaxing it with the learned potential PET-OMat"}, "ground_state": {"method": "r²SCAN", "program": "dft", "energy_above_hull_meV_per_atom": 102, "magnetic_order": "none"}, "notes_on_the_results": {"notes": ["For the interpolation, each force constant, apart from the dipoles' part, which is summed by Ewald's method, is shared among its pair's periodic images, with weights that fall as the seventh power of their distance, and the shares are then adjusted to meet Born and Huang's conditions of rotational invariance and zero stress. That leaves the modes at the superlattice's own wavevectors as they were calculated.", "The zone's boundary is listed only where a wave doubles the cell. The softest mode there has 90% of its kinetic energy on Cd, and moves the atoms mostly perpendicular to c. Cd moves furthest.", "The dispersion's lines are in the reciprocal axes of the conventional cell, and run from Γ up to the wave that doubles the primitive cell. A point with * is interpolated, which is least sure for the lowest branches, and can make a real mode imaginary, or an imaginary one real. At ζ = 0 the longitudinal modes have their shift for that direction. On a superlattice under 10 Å across, a low mode with * can be off by half or more, as one was in our test of HfVGe."]}, "run_times": {"this_property": ["r²SCAN single point (10 atoms, 360 k-points): 27 s on 4 vCPUs (AMD EPYC).", "r²SCAN single point, 70 runs: from 13 s (10 atoms, 360 k-points) to 45 s (20 atoms, 180 k-points) on 16 vCPUs (AMD EPYC), summing to 34 min.", "r²SCAN DFPT permittivity and Born charges with their ground state (10 atoms, 256 k-points, 12×12×12 k-mesh for the density and further k-points of its own for the field's response): 3.8 min on 16 vCPUs (AMD EPYC).", "phonopy, phonon spectrum and thermal properties from given force constants (10 atoms): 3 s on 4 vCPUs (AMD EPYC).", "phonopy, phonon spectrum and thermal properties from given force constants (10 atoms): 21 s on 1 vCPU (Intel Xeon).", "phonopy, phonon density of states from given force constants (10 atoms): 9 s on 1 vCPU (Intel Xeon).", "phonopy, phonon dispersion from given force constants (10 atoms): 1 s on 1 vCPU (Intel Xeon).", "Together these used 10 vCPU-hours."]}}